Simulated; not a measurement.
{"formula": "Sn2GeTe3", "space_group": "Pm", "property": "Bader charges", "method": {"name": "r²SCAN+rVV10, with Bader's analysis of the density", "program": "our DFT code", "known_error": "In our tests on over 100 crystals, our DFT code's and VASP's mean charges of an element differed by 0.01 e in the median, and by about 0.3 e at most, in perchlorates, where our DFT code's match a calculation with all the electrons."}, "notes": ["Sites are numbered by element in the order of the structure's list, and are given only where an element's atoms differ by 0.05 e or more.", "A Bader charge is not an oxidation state: in a salt it's usually smaller, and in an alloy it also counts how the atoms share the space.", "Our own script averages the atoms' charges, and gives any maximum of the density on a bond between two like atoms of a non-metal or metalloid to those atoms.", "The values leave out spin–orbit coupling.", "The remaining notes are on the crystal's structure and ground state.", "The ground state's band edges weren't searched for again with spin–orbit coupling, so its gap with that may be too wide. The ground state's two gaps alone don't show whether spin–orbit coupling has inverted the bands."], "caution": "The crystal's structure or ground state is in some doubt; see the notes after the results.", "values": {"mean_charges_e": {"Sn": 0.67, "Ge": 0.42, "Te": -0.59}, "charges_of_unlike_sites_e": {"Te1": -0.61, "Te2": -0.66, "Te3": -0.56, "Te4": -0.51, "Te5": -0.51, "Te6": -0.51, "Te7": -0.58, "Te8": -0.64, "Te9": -0.64, "Te10": -0.61, "Te11": -0.61, "Te12": -0.58}, "mean_basin_volumes_Å3": {"Sn": 25.6, "Ge": 22.7, "Te": 36.7}}, "structure": {"cell": {"a": 12.523, "b": 4.368, "c": 13.471, "beta": 91.91}, "sites": [["Sn", "1a", 0, 0, 0], ["Sn", "1a", 0.0003, 0, 0.6657], ["Sn", "1a", 0.0038, 0, 0.3346], ["Sn", "1a", 0.5011, 0, 0.6713], ["Sn", "1a", 0.5035, 0, 0.0046], ["Sn", "1a", 0.5062, 0, 0.3382], ["Sn", "1b", 0.2552, 0.5, 0.8269], ["Sn", "1b", 0.2573, 0.5, 0.1689], ["Ge", "1b", 0.2661, 0.5, 0.4959], ["Ge", "1b", 0.758, 0.5, 0.8208], ["Ge", "1b", 0.7598, 0.5, 0.1554], ["Ge", "1b", 0.7633, 0.5, 0.4884], ["Te", "1a", 0.2434, 0, 0.67], ["Te", "1a", 0.2441, 0, 0.0126], ["Te", "1a", 0.2476, 0, 0.3556], ["Te", "1a", 0.7442, 0, 0.684], ["Te", "1a", 0.7457, 0, 0.0186], ["Te", "1a", 0.7482, 0, 0.3516], ["Te", "1b", 0.4903, 0.5, 0.513], ["Te", "1b", 0.4973, 0.5, 0.8465], ["Te", "1b", 0.4996, 0.5, 0.1806], ["Te", "1b", 0.9851, 0.5, 0.8421], ["Te", "1b", 0.9873, 0.5, 0.1763], ["Te", "1b", 0.9871, 0.5, 0.5087]], "relaxed_in": "r²SCAN+rVV10", "starting_structure": "a calculated one from the Alexandria database"}, "ground_state": {"method": "r²SCAN+rVV10", "program": "our DFT code", "energy_above_hull_meV_per_atom": 24, "magnetic_order": "none"}, "notes_on_the_results": {"notes": ["The remaining notes are on the crystal's structure and ground state.", "In r²SCAN+rVV10, a gap as narrow as this crystal's is often half the real one, or less."]}, "run_times": {"this_property": ["Our DFT code, r²SCAN+rVV10 single point with Bader charges (24 atoms, 60 k-points): 86 s on 16 vCPUs (Intel Xeon)."]}}